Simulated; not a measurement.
{"formula": "La3YSb2", "space_group": "Ibam", "property": "plasma frequency and Fermi velocity", "method": {"name": "r²SCAN+rVV10", "program": "The DFT code and BoltzTraP2 26.3.1", "known_error": "In our tests on 28 metals, its plasma frequencies missed the measured ones by 13% in the median and were mostly too high, most of all in the magnets Fe and FeSn, at 1.7 and 2.6 times the measured."}, "notes": ["BoltzTraP2 interpolated the bands from 258 irreducible k-points. The sums over the Fermi surface are at 300 K, without spin–orbit coupling. The plasma frequency is Drude's, unscreened. All electrons are taken to have one mean free path λ, which isn't calculated. Correlations that make electrons heavier are left out.", "These are the figures of the magnetic order that is given, and can change much with that order."], "caution": "The crystal's structure or ground state is in some doubt; see the notes after the results.", "values": {"plasma_frequency_eV": 1.99, "rms_fermi_velocity_1e5_m_per_s": 2.96, "resistivity_times_mean_free_path_1e-16_ohm_m2": 41.0, "lowest_plasma_frequency_eV": 1.11, "highest_plasma_frequency_eV": 2.57, "resistivity_times_mean_free_path_along_best_axis_1e-16_ohm_m2": 26.6, "resistivity_times_mean_free_path_along_worst_axis_1e-16_ohm_m2": 108, "spin_polarisation_of_current_percent": 23}, "structure": {"cell": {"a": 6.55, "b": 18.087, "c": 6.486}, "sites": [["La", "4a", 0, 0, 0.25], ["La", "8j", 0.2483, 0.1798, 0], ["Y", "4b", 0.5, 0, 0.25], ["Sb", "8j", 0.241, 0.3668, 0]], "relaxed_in": "r²SCAN+rVV10", "starting_structure": "a calculated one from the Alexandria database"}, "ground_state": {"method": "r²SCAN+rVV10", "program": "dft", "energy_above_hull_meV_per_atom": 30, "magnetic_order": "ferromagnetic", "kind_of_order_is_decided_in_this_method": false}, "notes_on_the_results": {"notes": ["The plasma frequency is 2.57 eV along c, 2.01 along a and 1.11 along b, with a root mean square of 1.99.", "The resistivity times λ is 26.6 × 10⁻¹⁶ Ω m² along c, 37.9 along a and 108 along b, with a harmonic mean of 41.0.", "The mean plasma frequency is 1.56 eV for the majority spin and 1.24 eV for the minority spin, which add in squares. In these sums the two spins have 0.27 and 0.29 states per eV and atom, with root-mean-square velocities of 3.33 and 2.56 × 10⁵ m/s. With one relaxation time, the current's spin polarisation is 23%, in favour of the majority spin.", "The remaining notes are on the crystal's structure and ground state.", "The magnetic order is undecided, since the lowest states are too close to rank with confidence. DFT often gives a metal weak moments that the real one lacks, so this one's may not be real."]}, "run_times": {"this_property": ["r²SCAN+rVV10 single point with band energies, 5 runs (12 atoms, 240 k-points, spin-polarised): from 45 s (bands at 40 k-points) to 2.1 min (bands at 320 k-points) on 16 vCPUs (Intel Xeon), summing to 8.4 min.", "BoltzTraP2, band interpolation and Boltzmann transport, 3 runs (12 atoms): from 4 s (19 bands, 40 irreducible k-points) to 5 s (20 bands, 110 irreducible k-points) on 4 vCPUs (AMD EPYC), summing to 13 s.", "Together these used 2.2 vCPU-hours."]}}